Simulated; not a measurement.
{"material": "amorphous Ge₃₉Te₃₂Se₂₉", "nominal_atomic_percent": {"Ge": 39.0, "Se": 29.0, "Te": 32.0}, "how_its_cells_were_made": "A learned potential (a NEP) cooled 6 melts of about 100 atoms (starting temperature 1200 K) at 0.7 K/ps, under 0.3 GPa, and another, PET-MAD, annealed them. VASP, in r²SCAN+rVV10 without spin, then relaxed each glass's atoms and volume at 0 K. The melts were cooled under a load, which was chosen to bring six trial glasses near their measured densities. So fast a quench leaves more disorder than a real glass has, and the composition may really crystallise or unmix.", "cells": 6, "density": {"method": "The volume that VASP's r²SCAN+rVV10 gave after the learned potential's quench.", "known_error": "It was about 4% under the measured density in 32 chalcogenide glasses and films.", "g_per_cm3": 4.92}, "thermal_conductivity": {"method": "Calculated by the harmonic theory of Allen and Feldman, in r²SCAN+rVV10 without spin, by our plane-wave PAW DFT code. That relaxed each cell's atoms again at its volume, to 0.003 eV/Å, and found its force constants by perturbation theory, at 300 eV and Γ. They were interpolated to 4×4×4 wavevectors, with the long-ranged forces of the Born charges. A mode's diffusivity sums its couplings to the others by the heat flux, and we gave that sum's delta function a Gaussian's standard deviation of 0.34 to 0.35 meV, which is four spacings of the lower half of the modes. The modes have Bose–Einstein statistics, and the structure is frozen at every temperature. Anharmonicity, the long free paths of sound waves, any electrons' heat and a film's interfaces are left out.", "known_error": "It usually reads low, and it failed its check on changes. For about 35 chalcogenide glasses and films at room temperature, it gave a median of about 0.75 of the measured value, and 0.6 to 1.15 for eight in ten. Most bulk selenides read about 0.7, as did Ge₂Sb₂Te₅, the best-measured film, while one laboratory's films and two Te-rich glasses mostly read high. It followed the changes among bulk Ge–Ga–Se glasses, but among like tellurides it did worse than assuming none. Other temperatures are unchecked, and many such glasses soften or crystallise below 600 K.", "numerical_tests": "In tests on about ten chalcogenide cells, another k-point moved the value at 300 K by up to 4%, and the recommended 500 eV by about 1% at most. Leaving out the Born charges' forces lowered it by 2 to 6%. VASP's force constants, with our own sum, gave 7% more in one cell. Twice the atoms moved GeSe₂'s by −1 ± 3%.", "at_300_k_w_per_m_k": 0.144, "its_standard_error_over_the_cells": 0.003, "by_cell_at_300_k_w_per_m_k": {"1": 0.143, "2": 0.149, "3": 0.136, "4": 0.138, "5": 0.154, "6": 0.145}, "thermal_diffusivity_at_300_k_mm2_per_s": 0.113, "by_temperature_w_per_m_k": {"100 K": 0.132, "150 K": 0.139, "200 K": 0.142, "250 K": 0.143, "300 K": 0.144, "400 K": 0.145, "500 K": 0.145, "600 K": 0.146}}, "minimum_thermal_conductivity": {"method": "Cahill and Pohl's formula, for comparison, with the speeds of sound from Voigt's averages of VASP's r²SCAN+rVV10 elastic constants. For those a learned potential proposed how the ions follow a strain.", "known_error": "It reads high. For about 35 chalcogenides, the value at 300 K was a median 1.3 times the measured one, and 1.1 to 2.1 for eight in ten. Such cells' Young's moduli average about 14% under the measured ones, so the speeds are probably a little low.", "longitudinal_and_transverse_speeds_km_per_s": [2.4, 1.33], "at_300_k_w_per_m_k": 0.28, "at_high_temperature_w_per_m_k": 0.29}, "thermodynamics": {"method": "Our harmonic sums over the same r²SCAN+rVV10 modes of our DFT code, at constant volume.", "known_error": "They weren't checked against measurements. They leave out anharmonicity, expansion, the glass transition and the configurational entropy.", "heat_capacity_j_per_g_k": {"100 K": 0.199, "150 K": 0.231, "200 K": 0.247, "250 K": 0.255, "300 K": 0.259, "400 K": 0.264, "500 K": 0.267, "600 K": 0.268}, "vibrational_entropy_at_300_k_j_per_k_and_mole_of_atoms": 43.1, "zero_point_energy_mev_per_atom": 24.2}, "vibrations": {"method": "Our sums over the same harmonic r²SCAN+rVV10 modes and Allen–Feldman diffusivities of our DFT code, with the cells pooled. A participation ratio is 1 where all atoms share a mode's energy equally.", "known_error": "They weren't checked against measurements. In four cells of various glasses, VASP's wavenumbers agreed within about 5 cm⁻¹ (root mean square). So small a cell describes the lowest band poorly, and overstates a localised mode's participation ratio.", "columns": ["per cent of the modes", "their mean diffusivity in mm²/s", "per cent of the conductivity at 300 K", "their mean participation ratio at Γ", "per cent of the infrared intensity at Γ, by the Born charges of every cell"], "by_wavenumber_per_cm": {"0 to 20": [2.2, 0.535, 10.9, 0.34, 0.2], "20 to 40": [9.3, 0.285, 24.4, 0.41, 1.6], "40 to 60": [12.0, 0.204, 22.5, 0.44, 3.0], "60 to 80": [13.0, 0.156, 18.6, 0.46, 4.4], "80 to 100": [11.4, 0.105, 10.9, 0.42, 5.3], "100 to 120": [6.0, 0.06, 3.3, 0.29, 4.6], "120 to 140": [5.0, 0.035, 1.5, 0.19, 6.4], "140 to 160": [5.6, 0.028, 1.4, 0.18, 7.8], "160 to 180": [6.4, 0.025, 1.4, 0.14, 9.1], "180 to 200": [4.5, 0.02, 0.8, 0.1, 9.9], "200 to 220": [6.0, 0.025, 1.3, 0.12, 11.6], "220 to 240": [5.0, 0.025, 1.0, 0.12, 10.6], "240 to 260": [5.3, 0.026, 1.1, 0.12, 11.3], "260 to 280": [4.2, 0.015, 0.5, 0.09, 6.9], "280 to 300": [3.2, 0.013, 0.3, 0.08, 5.7], "300 to 320": [0.8, 0.007, 0.0, 0.04, 1.6]}}, "dielectric_response": {"method": "Perturbation theory in r²SCAN+rVV10 by our DFT code, on one shifted k-point, with the ions' part from the harmonic modes at Γ. One soft mode can dominate that part in a cell, so these are medians over every cell.", "known_error": "These weren't checked against measurements, and defect levels in a quenched cell's gap can inflate them. In 99 chalcogenide cells the electronic constant was a median 6% above that of a method in VASP, and the static one 9%. In every cell, the program warned that the k-points may be too few for this response.", "electronic_dielectric_constant": 11.4, "static_dielectric_constant": 18.3, "mean_born_charges_e": {"Ge": 2.18, "Se": -1.71, "Te": -1.09}}, "run_times": ["r²SCAN+rVV10 relaxation, perturbation theory with a field and Allen–Feldman sums in our DFT code, 6 runs (100 atoms): 1,126 to 1,461 s each on 16 vCPUs (AMD EPYC)."]}